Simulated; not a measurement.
{"formula": "PdAu2Zn", "space_group": "I4/mmm", "property": "orbital make-up of the electronic states", "method": {"name": "r²SCAN, with Löwdin's projections of the states", "program": "our DFT code", "known_error": "In our tests on 61 crystals, our DFT code and VASP agreed within 0.05 eV on a centre and 1 point on a share nine times in ten, but another choice of orbitals often changes a share by 10 to 60% of itself, and typically moves a centre by 0.1 eV, or by 0.3 for an early metal's d and 0.7 for a metal's p."}, "notes": ["Our DFT code projects the states on free atoms' orbitals, made orthogonal by Löwdin's method, and our own script averages over energy, so counts and shares are approximate.", "A shell's centre is the mean energy of the middle 80% of its filled states, over all its element's atoms, and its marks are the means around their 10% and 90% points. Its count includes its share of the bonds, so a formally empty shell has one too.", "In our tests against measurement (in arXiv:1505.05245 and arXiv:2007.11150), r²SCAN put the d states of Zn and Cd 1.6 to 3.2 eV too high.", "Energies are from the Fermi level, and states are counted down to −12 eV, or −17 for Zn 3d. A shell may have gaps between its marks, so its centre is a mean and needn't be a level. Weight in a distant band can pull a mark far out, and the centre too.", "Densities of states are of both spins, and are converged to about 5%, except beside narrow peaks and in dips. Those at the Fermi level are averaged over about 0.1 eV, so beside a steep edge they take in its tail.", "These states are calculated without spin–orbit coupling, which would split Au 5d."], "caution": "Some of these results are doubtful; see the notes after them.", "values": {"filled_shells": {"Pd 4d": {"electrons_per_atom": 9.5, "centre_eV": -2.69, "lower_mark_eV": -5.1, "upper_mark_eV": -1.2}, "Au 5d": {"electrons_per_atom": 9.8, "centre_eV": -4.58, "lower_mark_eV": -6.5, "upper_mark_eV": -2.5}, "Zn 3d": {"electrons_per_atom": 10.0, "centre_eV": -7.5, "lower_mark_eV": -7.7, "upper_mark_eV": -6.7}}, "states_at_the_fermi_level_per_eV_per_atom": 0.26, "mean_states_per_eV_per_atom_in_ranges_from_the_fermi_level": {"−1.5 to 0 eV": 0.59, "−0.3 to 0 eV": 0.29, "0 to 0.3 eV": 0.27, "0 to 1.5 eV": 0.27}, "shares_at_the_fermi_level_percent": {"Pd 4d": 18, "Au 5d": 15, "Zn 3d": 1, "the rest": 67}, "states_at_the_fermi_level_per_eV_per_atom_of_its_element": {"Pd 4d": 0.18, "Au 5d": 0.076, "Zn 3d": 0.006}}, "structure": {"cell": {"a": 4.016, "c": 15.811}, "sites": [["Pd", "4c", 0, 0.5, 0], ["Au", "4d", 0, 0.5, 0.25], ["Au", "4e", 0, 0, 0.121], ["Zn", "4e", 0, 0, 0.3862]], "relaxed_in": "r²SCAN", "starting_structure": "a calculated one, made by putting other elements into a structure from the Materials Project or the Crystallography Open Database and relaxing it with the learned potential PET-OMat"}, "ground_state": {"method": "r²SCAN", "program": "our DFT code", "energy_above_hull_meV_per_atom": 52, "magnetic_order": "none"}, "notes_on_the_results": {"notes": ["Within 1.5 eV of the Fermi level the density of states, per eV and atom and averaged over about 0.1 eV, is highest (1.50) at −1.35 eV. Within 1.5 eV of the Fermi level it is lowest (0.23) at +1.20 eV.", "The rest of the states lies in shells that aren't named, such as most elements' outer s, or in no orbital, as between the atoms. At the Fermi level it is so large that the named shells are a poor description. Most metals' empty p shells aren't projected on, so their neighbours' counts and shares take in part of that weight.", "The remaining notes are on the crystal's structure and ground state.", "The crystal lies 52 meV per atom above another structure of this formula, one from Alexandria in space group P4/mmm."]}, "run_times": {"this_property": ["Our DFT code, r²SCAN single point with density of states (8 atoms, 9×9×9 k-mesh, 17×17×17 k-mesh for the density of states): 19 s on 16 vCPUs (AMD EPYC)."]}}